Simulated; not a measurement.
{"formula": "PbUTe2O8", "space_group": "P2_1/c", "property": "spin–orbit splittings at the band edges", "method": {"name": "r²SCAN with spin–orbit coupling", "program": "dft", "known_error": "In our tests on 11 semiconductors with no atom heavier than tellurium, r²SCAN's split-off energies were typically 5% under the measured ones (in Carrier and Wei, arXiv:cond-mat/0403409), while its gaps are usually too narrow, and its spin splittings have had only one test against measurement (Sakano et al., arXiv:1205.3005)."}, "notes": ["The bands, and so the gap, were made self-consistent with spin–orbit coupling, with no atom moved.", "The crystal has an inversion, which with time reversal keeps every level twofold, so no band's spins are split.", "Coordinates of k are in the reciprocal axes of the conventional cell.", "The remaining notes are on the crystal's structure and ground state.", "Where empty 5f levels set the gap, that in r²SCAN+rVV10 can be far narrower than a hybrid functional's, and we haven't tested it against measurement.", "With spin–orbit coupling a gap in r²SCAN+rVV10 is usually too narrow, so it needn't be nearer the real one than the gap without."], "caution": "The crystal's structure or ground state is in some doubt; see the notes after the results.", "structure": {"cell": {"a": 7.707, "b": 7.021, "c": 13.679, "beta": 94.07}, "sites": [["Pb", "4e", 0.0635, 0.1342, 0.3219], ["U", "4e", 0.4503, 0.6531, 0.6911], ["Te", "4e", 0.1479, 0.6854, 0.4529], ["Te", "4e", 0.3143, 0.1621, 0.574], ["O", "4e", 0.0227, 0.1754, 0.9557], ["O", "4e", 0.1112, 0.1506, 0.6407], ["O", "4e", 0.2103, 0.5497, 0.9655], ["O", "4e", 0.2302, 0.6697, 0.7383], ["O", "4e", 0.3345, 0.6103, 0.5421], ["O", "4e", 0.3286, 0.1435, 0.8513], ["O", "4e", 0.4294, 0.169, 0.1799], ["O", "4e", 0.4348, 0.5308, 0.1501]], "relaxed_in": "r²SCAN+rVV10", "starting_structure": "a measured one from the Crystallography Open Database"}, "values": {"r²SCAN_gap_without_the_coupling_eV": 2.11, "r²SCAN_gap_with_the_coupling_eV": 1.91, "valence_top_at": "near k = (0.46, 0.5, −0.04)", "conduction_bottom_at": "zone-boundary point k = (0.5, 0, 0)", "valence_spin_splitting_meV": 0, "valence_spin_splitting_coefficient_α_eV_Å": 0, "conduction_spin_splitting_meV": 0, "conduction_spin_splitting_coefficient_α_eV_Å": 0}, "ground_state": {"method": "r²SCAN+rVV10", "program": "dft", "energy_above_hull_meV_per_atom": 0, "magnetic_order": "none"}, "notes_on_the_results": {"notes": ["Without the coupling, neither edge is a threefold level that lies clear of the other bands, so no split-off energy is given.", "The remaining notes are on the crystal's structure and ground state.", "The ground state's band edges weren't searched for again with spin–orbit coupling, so its gap with that may be too wide."]}, "run_times": {"this_property": ["r²SCAN single point, 2 runs (48 atoms): 11 s (18 k-points) and 27 s (60 k-points) on 16 vCPUs (AMD EPYC).", "r²SCAN single point with band energies, 3 runs (48 atoms, 18 k-points): from 21 s (bands at 27 k-points) to 28 s (bands at 43 k-points) on 16 vCPUs (AMD EPYC), summing to 71 s.", "r²SCAN+SOC single point with band energies (48 atoms, 18 k-points, with a search for the band edges over many further k-points): 1.7 min on 16 vCPUs (Intel Xeon).", "Together these used 57 vCPU-minutes."]}}